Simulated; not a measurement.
{"formula": "Sr2SnVO6", "space_group": "P2_1/c", "property": "relaxed structure and formation energy", "method": {"name": "r²SCAN+U (U = 1 eV on V)", "program": "dft", "known_error": "On oxides and halides with a U in our tests, it missed measured formation enthalpies by 0.03 eV per atom and volumes by 1% on average. Its competing phases and elements may have used one too. Put on one zero, their energies agreed within 0.13 meV per atom in nine of ten, but about one magnetic run in fifty ended in another state."}, "notes": ["A learned potential took the relaxation's first steps, and DFT finished it. No distortion of lower symmetry was looked for, except any that an order of spins or orbitals brings, so the crystal may be unstable against one.", "The values with spin–orbit coupling rest on a further run, with no atom moved and the spins started along c. All the others leave it out.", "The hull is built from a list of measured and predicted phases of these elements, in the same method. Most of those were relaxed by a learned potential and then loosely by DFT, which in a few left the potential's cell as it was.", "The energies of the metals with a U, and of O₂, F₂ and Cl₂, each have a shift that is fitted to measured formation enthalpies.", "A label such as O1 counts that element's sites, in the structure's order.", "In our tests on six oxides and oxyhalides of Ti or V with one d electron, the gap in r²SCAN with a U was 0.1 to 0.7 eV too narrow in three, but about 0.8 too wide in the three whose measured gaps are only 0.1 to 0.2 eV.", "r²SCAN+U can choose the wrong magnetic order, or give one to a crystal that really has none.", "A U can give moments to a compound with one d electron that really has none, as it does the metal SrVO₃, and VO₂, whose ions really pair."], "caution": "Some of these results are doubtful; see the notes after them.", "structure": {"cell": {"a": 5.597, "b": 5.574, "c": 9.701, "beta": 124.97}, "sites": [["Sr", "4e", 0.2533, 0.0103, 0.7509], ["Sn", "2a", 0, 0, 0], ["V", "2d", 0.5, 0, 0.5], ["O", "4e", 0.2036, 0.0047, 0.2539], ["O", "4e", 0.2735, 0.723, 0.0237], ["O", "4e", 0.2977, 0.2382, 0.0285]], "relaxed_in": "r²SCAN+U (U = 1 eV on V)", "before_relaxation": {"source": "a calculated one from the Alexandria database", "space_group": "P2_1/c", "cell": {"a": 5.665, "b": 5.658, "c": 9.819, "beta": 124.9}, "sites": [["Sr", "4e", 0.2546, 0.0178, 0.751], ["Sn", "2a", 0, 0, 0], ["V", "2d", 0.5, 0, 0.5], ["O", "4e", 0.1959, 0.0091, 0.2539], ["O", "4e", 0.2699, 0.7161, 0.0276], ["O", "4e", 0.3095, 0.2304, 0.033]]}}, "values": {"formation_energy_eV_per_atom": -2.729, "energy_above_hull_meV_per_atom": 49, "band_gap_eV": 1.11, "gap_is_direct": false, "least_direct_gap_eV": 1.15, "density_g_per_cm3": 5.9, "volume_Å3_per_atom": 12.4, "magnetic_order": "ferromagnetic", "kind_of_order_is_decided_in_this_method": true, "net_moment_μB_per_formula_unit": 1.0, "formation_energy_with_spin_orbit_eV_per_atom": -2.726, "band_gap_with_spin_orbit_eV": 1.11, "dimensions_of_bonding": 3, "is_polar": false, "nearest_neighbours_Å": {"V–O": 1.88, "Sn–O": 2.02, "Sr–O": 2.53}, "neighbours": {"Sr": "12 O at 2.53 to 3.09 Å [SrO₁₂ cuboctahedron]", "Sn": "6 O (2 at 2.02, 2 at 2.04 and 2 at 2.09 Å) [SnO₆ octahedron]", "V": "6 O (2 at 1.88, 2 at 1.96 and 2 at 1.98 Å) [VO₆ octahedron]", "O1": "1 V at 1.98 Å, 1 Sn at 2.04 Å (V–O–Sn 164°) and 4 Sr at 2.53 to 3.07 Å", "O2": "1 V at 1.88 Å, 1 Sn at 2.09 Å (V–O–Sn 167°) and 4 Sr at 2.62 to 3.04 Å", "O3": "1 V at 1.96 Å, 1 Sn at 2.02 Å (V–O–Sn 165°) and 4 Sr at 2.58 to 3.09 Å"}, "shortest_distances_of_other_pairs_Å": {"Sr–V": 3.37, "Sr–Sn": 3.38, "Sr–Sr": 3.93, "Sn–V": 3.95}, "lowest_mixture_of_other_formulas": [{"formula": "Sr3V2O8", "space_group": "R-3m", "share_of_atoms": 0.65, "formation_energy_eV_per_atom": -3.057, "structure_is_from": "the Materials Project"}, {"formula": "SrSnO3", "space_group": "Pnma", "share_of_atoms": 0.25, "formation_energy_eV_per_atom": -2.571, "structure_is_from": "the Materials Project"}, {"formula": "SnO2", "space_group": "P4_2/mnm", "share_of_atoms": 0.075, "formation_energy_eV_per_atom": -1.968, "structure_is_from": "the Materials Project"}, {"formula": "Sn", "share_of_atoms": 0.025}], "energy_above_that_mixture_meV_per_atom": 49}, "notes_on_the_results": {"notes": ["Through its 12 O, Sr shares faces with 6 Sr, 4 Sn and 4 V, and corners with 12 Sr. Through its 6 O, Sn shares faces with 8 Sr, and corners with 6 V. Through its 6 O, V shares faces with 8 Sr, and corners with 6 Sn.", "The formation energy is relative to fcc Sr (ferromagnetic in r²SCAN, unlike the real metal; the moments lower that metal by about 8 meV per Sr atom), grey Sn, V's fitted energy and O₂'s fitted energy.", "Another structure of this formula, one from the Materials Project in space group C2/m, lies 1 meV per atom above the crystal, which counts as a tie, and has nearly the same volume.", "Occupations of the d shells' natural orbitals, out of 1 for each spin, with U = 1 eV on V: V, majority 0.98, 0.35, 0.28, 0.24, 0.23 and minority 0.31, 0.28, 0.19, 0.18, 0.13.", "The electrons with a U may settle in several states, and this is the lowest that a search found in this cell.", "The band gap is indirect, from a point near k = (0.1, 0, −0.48) to Γ. Both edges of the gap belong to the majority spin. The least direct gap within one spin lies at a point near k = (0, 0, 0.17). Here k is in the reciprocal axes of the conventional cell."]}, "run_times": {"relaxation_and_ground_state": ["The learned potential PET-OMat, first guess at the structure, which DFT may not use (20 atoms): 12 s on 4 vCPUs (AMD EPYC).", "r²SCAN+U single point, 7 runs (20 atoms): from 10 s (36 k-points, light settings) to 34 s (36 k-points, spin-polarised) on 4 vCPUs (AMD EPYC), summing to 2.6 min.", "r²SCAN+U single point, 8 runs (spin-polarised, light settings): from 10 s (40 atoms, 16 k-points) to 23 s (80 atoms, 8 k-points) on 16 vCPUs (AMD EPYC), summing to 2.4 min.", "r²SCAN+U search for the lowest filling of the orbitals, 2 runs (20 atoms, 12 k-points, spin-polarised, light settings): 15 to 65 s each on 4 vCPUs (AMD EPYC).", "r²SCAN+U relaxation, 7 runs (spin-polarised): from 20 s (20 atoms, 36 k-points, 7 steps) to 1.8 min (80 atoms, 48 k-points, 2 steps) on 16 vCPUs (AMD EPYC), summing to 6.2 min.", "r²SCAN+U single point with band energies, 4 runs (20 atoms, spin-polarised): from 12 s (24 k-points, bands at 17 k-points) to 35 s (192 k-points, bands at 92 k-points) on 16 vCPUs (AMD EPYC), summing to 96 s.", "r²SCAN+U+SOC single point with band energies (20 atoms, 24 k-points, bands at 17 k-points): 71 s on 16 vCPUs (AMD EPYC).", "Together these used 3.3 vCPU-hours."]}}